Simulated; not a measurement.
{"formula": "Co3InSn2", "space_group": "P6/mmm", "property": "magnetic moments under pressure", "method": {"name": "r²SCAN, from cells of slightly less and more volume with the shape and atoms relaxed, at 0 K", "program": "dft", "known_error": "In our tests of r²SCAN on three strongly magnetic metals, the net moment's fall with pressure was within 12% of the measured one in two of them, but three times too small in YFe₂, and in 29 crystals whose d ln m/d ln V was 1 or more, another meta-GGA found no magnetic order in half, and typically differed by a factor of two in the rest."}, "notes": ["The values leave out spin–orbit coupling.", "The remaining notes are on the crystal's structure and ground state.", "r²SCAN puts the magnetic metals Cr, Fe and Co too low in energy beside many of their compounds, so one that has been made can seem unstable, most of all where that element is among its competing phases. r²SCAN puts grey tin, the reference for Sn, about 0.1 eV per atom too far below white tin, the metal (against the real difference in Mehl et al., arXiv:2010.07168). So a metal's formation energy can be about 0.1 eV too high for each Sn atom, as our fit to measured intermetallics also finds, with a wide scatter. That changes its energy above the hull only where elemental Sn is a competing phase.", "r²SCAN can give a metal moments that are too large, or that the real one lacks, and can choose the wrong order."], "caution": "The crystal's structure or ground state is in some doubt; see the notes after the results.", "structure": {"cell": {"a": 5.305, "c": 4.227}, "sites": [["Co", "3f", 0.5, 0, 0], ["In", "1a", 0, 0, 0], ["Sn", "2d", "1/3", "2/3", 0.5]], "relaxed_in": "r²SCAN", "starting_structure": "a calculated one, made by putting other elements into a structure from the Materials Project or the Crystallography Open Database and relaxing it with the learned potential PET-OMat"}, "values": {"log_moment_slope_with_log_volume": 2.45, "hydrostatic_bulk_modulus_GPa": 109}, "ground_state": {"method": "r²SCAN", "program": "dft", "energy_above_hull_meV_per_atom": 34, "magnetic_order": "antiferromagnetic"}, "notes_on_the_results": {"notes": ["With 2% less and more volume (steps of 0.02 in ln V), and the shape and atoms relaxed, in the same magnetic order, the pressure changes by +2.30 and −2.07 GPa, which is a bulk modulus of 109 GPa. Each 1% of volume changes a by 0.34% and c by 0.33%.", "The integral of the spin density's size, which is 0.70 μB per atom, changes by −5.04% when squeezed and by +4.78% when stretched, so d ln m/d ln V is 2.45.", "The remaining notes are on the crystal's structure and ground state.", "In its magnetic order, a distortion strains the crystal by up to 1.4% and shifts atoms by up to 0.02 Å, which is averaged out in the structure that is given."]}, "run_times": {"this_property": ["r²SCAN relaxation in a fixed cell, 6 runs (12 atoms, 480 k-points, spin-polarised): from 18 s (1 step) to 35 s (2 steps) on 16 vCPUs (AMD EPYC), summing to 2.5 min."]}}